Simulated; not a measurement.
{"formula": "TiPtSn", "space_group": "F-43m", "property": "an error bar on a formation energy", "method": {"name": "BEEF-vdW's ensemble, starting from the crystal as relaxed in r²SCAN", "program": "VASP 6.6.1", "settings": {"compare": "elements"}, "run_in": "BEEF-vdW", "as_run": ["Energies in BEEF-vdW, by VASP. Each spread is one standard deviation over its ensemble of functionals, with the structures and densities held.", "The crystal was relaxed again in BEEF-vdW, without spin, as its ground state had no moments, and its volume grew by 3.2%."], "by_quantity": ["formation energy: BEEF-vdW, with its ensemble's spread"], "in_general": "The crystal, its elements and competing phases are relaxed in BEEF-vdW, a trained functional with an ensemble of variants (Wellendorff et al., 2012). Of our 124 nonmagnetic compounds, 65% had a measured enthalpy within one spread. BEEF-vdW's formation enthalpies were 0.18 eV per atom too shallow for insulators, 0.12 for carbides, nitrides and borides, and about right for intermetallics. The spread misses errors that all variants share, as in NiO. VASP gives the energies, their parts, forces and stresses, and ASE makes the ensemble's members from the parts. Our own scripts step the structures to their minima, take differences between phases, and work out the members' spread and shares."}, "notes": ["Energies in BEEF-vdW, by VASP. Each spread is one standard deviation over its ensemble of functionals, with the structures and densities held.", "It wasn't set against any competing phase."], "values": {"formation_energy_in_BEEF-vdW_in_eV_per_atom": -0.733, "spread_of_the_formation_energy_over_BEEF-vdW's_ensemble_in_eV_per_atom": 0.194}, "structure": {"cell": {"a": 6.188}, "sites": [["Ti", "4a", 0, 0, 0], ["Pt", "4c", 0.25, 0.25, 0.25], ["Sn", "4b", 0.5, 0.5, 0.5]], "relaxed_in": "r²SCAN", "starting_structure": "a measured one from the Crystallography Open Database"}, "notes_on_the_results": {"notes": ["The crystal was relaxed again in BEEF-vdW, without spin, as its ground state had no moments, and its volume grew by 3.2%.", "Formation energy: −0.733 eV per atom, with a spread of 0.194, from hcp Ti (space group P6_3/mmc), fcc Pt (space group Fm-3m, ferromagnetic in BEEF-vdW, unlike the real metal) and grey Sn (space group Fd-3m)."], "on_the_method": {"uncertainty_of_the_calculation": {"formation energy": "0.19 eV per atom"}}}, "run_times": {"this_calculation": ["VASP, BEEF-vdW single point, 3 runs (3 atoms): from 16 s (5×5×5 k-mesh, light settings) to 3.4 min (7×7×7 k-mesh) on 16 vCPUs (AMD EPYC), summing to 4.2 min.", "The learned potential PET-OMat, finite-difference Hessian to precondition DFT's relaxation (3 atoms): 12 s on 4 vCPUs (AMD EPYC).", "VASP, BEEF-vdW relaxation (3 atoms, 6×6×6 k-mesh, 3 steps): 63 s on 16 vCPUs (AMD EPYC).", "VASP, BEEF-vdW single point with its error ensemble, 4 runs: from 25 s (3 atoms, 7×7×7 k-mesh) to 30 s (2 atoms, 11×11×11 k-mesh) on 16 vCPUs, summing to 1.9 min.", "Together these used 1.9 vCPU-hours."]}}